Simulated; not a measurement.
{"formula": "FeBr2", "space_group": "Ibam", "property": "effective masses", "method": {"name": "r²SCAN+U+rVV10 without spin–orbit coupling or phonons, as the bare bands' conductivity masses, averaged over each edge's carriers at 300 K", "program": "The DFT code and BoltzTraP2 26.3.1"}, "notes": ["A carrier's mass is the harmonic mean over directions.", "The distance to the next band is the least at one k-point, among the states within 0.1 eV of the edge.", "The moments are held in their order, which a real crystal may have lost at 300 K. Another order, even of nearly the same energy, can halve or double a heavy mass.", "Values are capped at 50 mₑ. A heavier mass is only rough, and the interpolation's noise can make it far too light.", "These masses can depend strongly on the U, and with the same U two codes differed by a quarter in one of our tests. Real carriers in such a crystal may hop as small polarons, which are left out.", "Coordinates of k are in the reciprocal axes of the conventional cell.", "The remaining notes are on the crystal's structure and ground state.", "In our tests on five chlorides and bromides, the gap in r²SCAN with a U was up to 1.5 eV too narrow.", "r²SCAN+U+rVV10 can choose the wrong magnetic order, or give one to a crystal that really has none."], "caution": "Some of these results are doubtful; see the notes after them.", "structure": {"cell": {"a": 4.319, "b": 12.548, "c": 6.462}, "sites": [["Fe", "4a", 0, 0, 0.25], ["Br", "8j", 0.2497, 0.1234, 0]], "relaxed_in": "r²SCAN+U+rVV10 (U = 2.5 eV on Fe)", "starting_structure": "a calculated one from the Alexandria database"}, "values": {"electron_mass_mₑ": 18, "electron_masses_by_direction_mₑ": {"along c": 9.6, "along a": 23, "along b": "over 50"}, "electron_density_of_states_mass_mₑ": 11, "effective_density_of_conduction_states_at_300_K_per_cm3": 9.6e+20, "conduction_bottom_at": "Γ", "distance_to_the_next_conduction_band_of_its_spin_eV": 0.17, "hole_mass_mₑ": 5.4, "hole_masses_by_direction_mₑ": {"along c": 3.0, "along a": 5.4, "along b": 32}, "hole_density_of_states_mass_mₑ": 8.4, "effective_density_of_valence_states_at_300_K_per_cm3": 6.1e+20, "valence_top_at": "near k = (0, 0.04, 0.42)", "distance_to_the_next_valence_band_of_its_spin_eV": 0.3}, "ground_state": {"method": "r²SCAN+U+rVV10", "program": "dft", "energy_above_hull_meV_per_atom": 99, "magnetic_order": "antiferromagnetic"}, "notes_on_the_results": {"notes": ["Electrons, whose edge lies at Γ: 9.55 mₑ along c, 22.7 along a and 56 along b, with a harmonic mean of 18.0. Their density-of-states mass, with all bands and valleys, is 11.4 mₑ. At the edge's own wavevector, the next band of its spin lies 0.39 eV higher. Among the states within 0.1 eV of the edge, that vertical distance falls to about 0.17 eV.", "The remaining notes are on the crystal's structure and ground state.", "The crystal's relaxation moved far from the starting structure.", "The crystal lies 99 meV per atom above another structure of this formula, one from the Materials Project in space group P-3m1."], "on_the_method": {"known_error": "We have no test on magnets or on bands as narrow as its electrons' and holes', whose masses depend strongly on the functional and the U, and whose real carriers often hop as small polarons."}}, "run_times": {"this_property": ["r²SCAN+U+rVV10 single point with band energies, 4 runs (6 atoms, 192 k-points, spin-polarised): from 14 s (bands at 65 k-points) to 52 s (bands at 320 k-points) on 16 vCPUs (Intel Xeon), summing to 2.2 min.", "r²SCAN+U+rVV10 single point with band energies (6 atoms, 192 k-points, bands at 1 k-point, spin-polarised): 33 s on 4 vCPUs (Intel Xeon).", "BoltzTraP2, band interpolation and Boltzmann transport (6 atoms, 10 bands, 271 irreducible k-points): 5 s on 4 vCPUs (AMD EPYC).", "Together these used 38 vCPU-minutes."]}}